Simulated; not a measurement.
{"formula": "PbNi(SO4)2", "space_group": "C2/m", "property": "effective masses", "method": {"name": "r²SCAN+U without spin–orbit coupling or phonons, as the bare bands' conductivity masses, averaged over each edge's carriers at 300 K", "program": "The DFT code and BoltzTraP2 26.3.1"}, "notes": ["A carrier's mass is the harmonic mean over directions.", "The distance to the next band is the least at one k-point, among the states within 0.1 eV of the edge.", "Spin–orbit coupling on its heavy atoms can change the masses markedly.", "The moments are held in their order, which a real crystal may have lost at 300 K. Another order, even of nearly the same energy, can halve or double a heavy mass.", "Values are capped at 50 mₑ. A heavier mass is only rough, and the interpolation's noise can make it far too light.", "These masses can depend strongly on the U, and with the same U two codes differed by a quarter in one of our tests. Real carriers in such a crystal may hop as small polarons, which are left out.", "The remaining notes are on the crystal's structure and ground state.", "In our tests on oxides of divalent Mn or Ni, the gap in r²SCAN with a U was mostly too narrow, by up to 1.8 eV.", "With spin–orbit coupling a gap in r²SCAN+U is usually too narrow, so it needn't be nearer the real one than the gap without.", "r²SCAN+U can choose the wrong magnetic order, or give one to a crystal that really has none."], "caution": "Some of these results are doubtful; see the notes after them.", "values": {"electron_mass_mₑ": 7.1, "electron_masses_by_direction_mₑ": {"at 2° from [10−1]": 3.2, "along b": 10, "at 3° from [101]": "over 50"}, "electron_density_of_states_mass_mₑ": 8.0, "effective_density_of_conduction_states_at_300_K_per_cm3": 5.7e+20, "distance_to_the_next_conduction_band_of_its_spin_eV": 0.04, "hole_mass_mₑ": 4.6, "hole_masses_by_direction_mₑ": {"along b": 2.8, "at 3° from a": 3.6, "at 3° from the normal to the ab plane": "over 50"}, "hole_density_of_states_mass_mₑ": 5.0, "effective_density_of_valence_states_at_300_K_per_cm3": 2.8e+20, "distance_to_the_next_valence_band_of_its_spin_eV": 0.05}, "structure": {"cell": {"a": 8.098, "b": 5.214, "c": 7.424, "beta": 94.11}, "sites": [["Pb", "2a", 0, 0, 0], ["Ni", "2c", 0, 0, 0.5], ["S", "4i", 0.3704, 0, 0.7145], ["O", "4i", 0.245, 0, 0.5648], ["O", "4i", 0.3049, 0, 0.8959], ["O", "8j", 0.0226, 0.2673, 0.2961]], "relaxed_in": "r²SCAN+U (U = 2.4 eV on Ni)", "starting_structure": "a calculated one from the Alexandria database"}, "ground_state": {"method": "r²SCAN+U", "program": "dft", "energy_above_hull_meV_per_atom": 7, "magnetic_order": "antiferromagnetic"}, "notes_on_the_results": {"notes": ["Electrons: 3.21 mₑ at 2° from [10−1], 10.4 along b and 75 at 3° from [101], with a harmonic mean of 7.13. Their density-of-states mass, with all bands and valleys, is 8.05 mₑ. At the edge's own wavevector, the next band of its spin lies 0.23 eV higher. Among the states within 0.1 eV of the edge, that vertical distance falls to about 0.04 eV.", "Holes: 2.82 mₑ along b, 3.58 at 3° from a and 57 at 3° from the normal to the ab plane, with a harmonic mean of 4.61. Their density-of-states mass, with all bands and valleys, is 4.98 mₑ. At the edge's own wavevector, the next band of its spin lies 0.20 eV lower. Among the states within 0.1 eV of the edge, that vertical distance falls to about 0.05 eV.", "The magnetic cell is twice as large as the crystal's primitive cell. That folds the bands, so the next band can be the same one, brought from another wavevector."], "on_the_method": {"known_error": "We have no test on magnets or on bands as narrow as its electrons' and holes', whose masses depend strongly on the functional and the U, and whose real carriers often hop as small polarons."}}, "run_times": {"this_property": ["r²SCAN+U single point with band energies, 4 runs (24 atoms, 128 k-points, spin-polarised): from 42 s (bands at 101 k-points) to 77 s (bands at 320 k-points) on 16 vCPUs (AMD EPYC), summing to 4.0 min.", "BoltzTraP2, band interpolation and Boltzmann transport (24 atoms, 16 bands, 353 irreducible k-points): 5 s on 4 vCPUs (AMD EPYC).", "Together these used 64 vCPU-minutes."]}}